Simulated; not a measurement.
{"formula": "Ti7NbN8", "space_group": "Fm-3m", "property": "surface energy and work function", "of": {"face": "(1 1 0)", "terminations": ["Ti4N4, with Ti3NbN4 at 1.51 Å beneath it as cut", "Ti3NbN4, with Ti4N4 at 1.50 Å beneath it as cut"]}, "method": {"name": "r²SCAN on a slab", "program": "dft", "known_error": "In our r²SCAN tests, work functions were 0.2 eV too low on average and up to 0.7 (37 faces of 16 crystals), and five elements' mean surface energies within 21% of measurement; compounds' are untested."}, "notes": ["The surface stress is rough: in our test on one face of a metal, it went from 0.8 to 1.9 N/m with the mesh and the thickness.", "The slab's two sides differ, so its energy and stress are their means, and any pair of numbers is in the order of the terminations.", "The slab is bare and stoichiometric. A learned potential (PET-OMat) chose its cut and starting positions, from which r²SCAN relaxed it, with its middle held. A reconstruction may have been missed, and no other thickness was tried."], "structure": {"cell": {"a": 8.515}, "sites": [["Ti", "4a", 0, 0, 0], ["Ti", "24d", 0, 0.25, 0.25], ["Nb", "4b", 0.5, 0.5, 0.5], ["N", "8c", 0.25, 0.25, 0.25], ["N", "24e", 0.2461, 0, 0]], "relaxed_in": "r²SCAN", "starting_structure": "an ordered model of a disordered alloy, made by putting other elements into a structure from the Materials Project or the Crystallography Open Database and relaxing it with the learned potential PET-OMat", "slab": {"atoms": 64, "thickness_A": 12.0, "surface_cell": {"a": 6.02, "b": 8.52, "gamma": 90.0}}}, "values": {"mean_surface_energy_J_per_m2": 2.89, "work_function_eV": [3.1, 3.13], "mean_tensile_surface_stress_averaged_over_directions_N_per_m": 1.2, "outer_atoms_move_out_from_slab_middle_A": [{"N": -0.03, "Ti": -0.19}, {"Ti": -0.18, "Nb": -0.15, "N": -0.04}]}, "ground_state": {"method": "r²SCAN", "program": "dft", "energy_above_hull_meV_per_atom": 27, "magnetic_order": "none"}, "notes_on_the_results": {"notes": ["The cut breaks 35.1 Ti–Ti (3.01 Å), 27.3 Ti–N (2.10 to 2.13 Å), 11.7 Ti–Nb (3.01 Å) and 3.9 Nb–N (2.16 Å) bonds per nm², for the two new faces together.", "Another cut of this face gives 2.89 J/m²."]}, "run_times": {"this_property": ["The learned potential PET-OMat, first guess at the structure, which DFT may not use (16 atoms): 7 s on 4 vCPUs (Intel Xeon).", "The learned potential PET-OMat, screening and relaxations of candidate slabs, 4 runs: from 31 s (at most 112 atoms, 1 face) to 82 s (at most 112 atoms, 7 faces) on 16 vCPUs, summing to 3.6 min.", "r²SCAN relaxation in a fixed cell, 4 runs (cell with vacuum): from 32 s (48 atoms, 36 k-points, 5 steps) to 75 s (64 atoms, 30 k-points, 7 steps) on 16 vCPUs (AMD EPYC), summing to 4.0 min.", "r²SCAN single point, 4 runs (cell with vacuum): from 33 s to 86 s (both of those: 48 atoms, 81 k-points) on 16 vCPUs (AMD EPYC), summing to 4.0 min.", "r²SCAN single point, 3 runs (16 atoms): from 66 s (1,296 k-points) to 2.4 min (1,386 k-points) on 4 vCPUs (AMD EPYC), summing to 4.8 min.", "Together these used 3.4 vCPU-hours.", "These runs were for 4 cuts of its faces together."]}}